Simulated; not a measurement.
{"formula": "La4MnOS6", "space_group": "P6_3mc", "property": "surface energy and band edges", "of": {"face": "(1 0 -1 0)", "termination": "half a plane of Mn, with S at 0.51 Å beneath it as cut"}, "method": {"name": "r²SCAN on a slab", "program": "dft", "known_error": "Magnets with a gap are untested, and on ten faces of other crystals ionisation energies were on average 0.8 eV too low in r²SCAN and 0.4 eV off in HSE06, and up to 1.7 and 1.1 too low."}, "notes": ["Those differ slightly, which adds to the error of any difference between the runs, and can by itself fail a check.", "The slab was started in the crystal's magnetic order, and no other was tried at the face.", "The moments are sizes, for each element's outermost atoms, however deep those lie. Each is within a sphere whose radius is about 0.4 of its atom's shortest bond, so a change in that bond at the face changes the value by that alone.", "The cut leaves half of one plane on each side, and a face that ends in a whole plane can have very different values.", "The cut breaks 12.3 La–S (2.93 to 3.26 Å), 9.2 Mn–S (2.50 to 2.83 Å) and 3.1 La–Mn (3.50 Å) bonds per nm², for the two new faces together.", "The La–Mn pairs were taken for bonds by their distances alone. Here those atoms are at most weakly bonded to each other, so those pairs are better read as contacts.", "The slab's atoms weren't shaken in DFT, so any distortion that orders the orbitals at the face may have been missed. In our tests with a U on six faces whose ions have a choice of orbitals, shaking lowered two surface energies, by 12 and 23%.", "The slab is bare and stoichiometric. A learned potential (PET-OMat) chose its cut and starting positions, from which r²SCAN relaxed it, with its middle held. A reconstruction may have been missed.", "The remaining notes are on the crystal's structure and ground state.", "r²SCAN can choose the wrong magnetic order, or give one to a crystal that really has none."], "caution": "The crystal's structure or ground state is in some doubt; see the notes after the results.", "structure": {"cell": {"a": 9.517, "c": 6.855}, "sites": [["La", "2b", "1/3", "2/3", 0], ["La", "6c", 0.1975, 0.8025, 0.4672], ["Mn", "2a", 0, 0, 0.2804], ["O", "2b", "1/3", "2/3", 0.3459], ["S", "6c", 0.1231, 0.8769, 0.0679], ["S", "6c", 0.4693, 0.5307, 0.7453]], "relaxed_in": "r²SCAN", "starting_structure": "a measured one from the Crystallography Open Database", "slab": {"atoms": 72, "thickness_A": 24.7, "surface_cell": {"a": 6.85, "b": 9.52, "gamma": 90.0}}}, "values": {"surface_energy_J_per_m2": 0.67, "ionisation_energy_eV": 5.56, "electron_affinity_eV": 3.44, "gap_at_face_eV": 2.12, "tensile_surface_stress_averaged_over_directions_N_per_m": 0.2, "outer_atoms_move_out_from_slab_middle_A": {"Mn": -0.43}, "moment_within_spheres_of_topmost_atoms_μB": {"Mn": 4.02}, "their_moment_within_spheres_in_the_crystal_μB": {"Mn": 4.25}}, "ground_state": {"method": "r²SCAN", "program": "dft", "energy_above_hull_meV_per_atom": 15, "magnetic_order": "antiferromagnetic"}, "notes_on_the_results": {"notes": ["A calculation of the band edges in HSE06 failed.", "The remaining notes are on the crystal's structure and ground state.", "Without a U, the gap in r²SCAN of a compound with moments on an open d shell can be several times too narrow."]}, "run_times": {"this_property": ["The learned potential PET-OMat, first guess at the structure, which DFT may not use (24 atoms): 7 s on 4 vCPUs (Intel Xeon).", "The learned potential PET-OMat, screening and relaxations of candidate slabs, 4 runs: from 77 s (at most 96 atoms, 1 face) to 7.2 min (at most 96 atoms, 10 faces) on 16 vCPUs (AMD EPYC), summing to 15 min.", "r²SCAN relaxation in a fixed cell, 6 runs (spin-polarised, cell with vacuum): from 56 s (48 atoms, 4 k-points, 6 steps) to 5.2 min (120 atoms, 3 k-points, 6 steps) on 16 vCPUs (AMD EPYC), summing to 15 min.", "r²SCAN single point, 13 runs (spin-polarised): from 32 s (24 atoms, 45 k-points) to 7.0 min (72 atoms, 9 k-points, cell with vacuum) on 16 vCPUs (AMD EPYC), summing to 30 min.", "r²SCAN single point, 2 runs (24 atoms, spin-polarised): 55 s (3×3×3 k-mesh) and 55 s (36 k-points) on 4 vCPUs (AMD EPYC).", "r²SCAN single point (72 atoms, 36 k-points, spin-polarised, cell with vacuum): 8.6 min on 32 vCPUs (AMD EPYC).", "r²SCAN single point with band energies, 3 runs (spin-polarised, cell with vacuum): from 3.8 min (72 atoms, 9 k-points, bands at 10 k-points) to 14 min (120 atoms, 6 k-points, bands at 17 k-points) on 16 vCPUs (AMD EPYC), summing to 21 min.", "r²SCAN single point with band energies (24 atoms, 3×3×3 k-mesh, bands at 1 k-point, spin-polarised): 56 s on 4 vCPUs (AMD EPYC).", "HSE06 single point with band energies (24 atoms, 3×3×3 k-mesh, bands at 5 k-points, spin-polarised): 6.0 min on 16 vCPUs (Intel Xeon).", "HSE06 single point, unfinished (48 atoms, 4 k-points, spin-polarised, cell with vacuum): 6.0 h on 16 vCPUs (AMD EPYC).", "HSE06 single point, 2 runs (spin-polarised, cell with vacuum): 48 min (48 atoms, 4 k-points) and 52 min (72 atoms, 2 k-points) on 32 vCPUs (AMD EPYC).", "r²SCAN single point (72 atoms, 36 k-points, spin-polarised, cell with vacuum): 2.1 h on 16 vCPUs (AMD EPYC).", "Together these used 210 vCPU-hours.", "These runs were for 4 cuts of its faces together."]}}